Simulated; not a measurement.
{"formula": "Si2BAs", "space_group": "I-42d", "property": "effective masses", "method": {"name": "r²SCAN without spin–orbit coupling or phonons, as the bare bands' conductivity masses, averaged over each edge's carriers at 300 K", "program": "The DFT code and BoltzTraP2 26.3.1"}, "notes": ["A carrier's mass is the harmonic mean over directions.", "The distance to the next band is the least at one k-point, among the states within 0.1 eV of the edge.", "Spin–orbit coupling splits a degenerate valence top, and can make the holes' density-of-states mass lighter."], "caution": "Some of these results are doubtful; see the notes after them.", "structure": {"cell": {"a": 5.085, "c": 10.044}, "sites": [["Si", "8d", 0.188, 0.25, 0.125], ["B", "4a", 0, 0, 0], ["As", "4b", 0, 0, 0.5]], "relaxed_in": "r²SCAN", "starting_structure": "a calculated one from the Alexandria database"}, "values": {"electron_mass_mₑ": 0.31, "electron_masses_by_direction_mₑ": {"in the ab plane": 0.21, "along c": 4.0}, "electron_density_of_states_mass_mₑ": 0.66, "effective_density_of_conduction_states_at_300_K_per_cm3": 1.3e+19, "conduction_bottom_at": "Γ", "distance_to_the_next_conduction_band_eV": 0.06, "hole_mass_mₑ": 0.32, "hole_masses_by_direction_mₑ": {"in the ab plane": 0.31, "along c": 0.37}, "hole_density_of_states_mass_mₑ": 0.86, "effective_density_of_valence_states_at_300_K_per_cm3": 2e+19, "valence_top_at": "Γ", "distance_to_the_next_valence_band_eV": 0.0}, "ground_state": {"method": "r²SCAN", "program": "dft", "energy_above_hull_meV_per_atom": 20, "magnetic_order": "none"}, "notes_on_the_results": {"notes": ["Two bands meet at the valence top.", "The gap of these bands, 0.27 eV, is well under HSE06's with spin–orbit coupling, 0.58, so a light band's mass is probably too light.", "The remaining notes are on the crystal's structure and ground state.", "In r²SCAN, a gap as narrow as this crystal's is often half the real one, or less."], "on_the_method": {"known_error": "These bands' gap is far from HSE06's, which our tests don't cover, and a light band's mass can then be off by a factor of two or more."}}, "run_times": {"this_property": ["r²SCAN single point with band energies, 2 runs (8 atoms, 200 k-points): 5 s (bands at 48 k-points) and 9 s (bands at 137 k-points) on 4 vCPUs (AMD EPYC).", "r²SCAN single point with band energies, 4 runs (8 atoms, 200 k-points): from 7 s (bands at 248 k-points) to 9 s (bands at 320 k-points) on 16 vCPUs (AMD EPYC), summing to 32 s.", "BoltzTraP2, band interpolation and Boltzmann transport (8 atoms, 5 bands, 647 irreducible k-points): 31 s on 4 vCPUs (AMD EPYC).", "Together these used 12 vCPU-minutes."]}}